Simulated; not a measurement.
{"formula": "Ti4CuZn3", "space_group": "P4/mmm", "property": "magnetic ground state among collinear orders", "method": {"name": "r²SCAN", "program": "dft", "known_error": "On metals with no moment on V to Ni or in an f shell in our tests, it told rightly whether a magnet has a net moment or is an antiferromagnet in 4 of 7, gave moments to 7 of 18 that have no magnetic order, and made weak magnets' moments several times too large. Its competing phases and elements may have used any of our builds. Put on one zero, their energies agreed within 0.13 meV per atom in nine of ten, but about one magnetic run in fifty ended in another state."}, "notes": ["The moments are spins alone, and a site's is that within a sphere whose radius is about 0.4 of its atom's shortest bond.", "r²SCAN can give a metal moments that are too large, or that the real one lacks, and can choose the wrong order."], "caution": "Some of these results are doubtful; see the notes after them.", "values": {"magnetic_order": "antiferromagnetic", "kind_of_order_is_decided_in_this_method": false, "net_moment_μB_per_formula_unit": 0.0, "site_moments_μB": {"Ti": [0.72, -0.72]}, "list_of_orders": [{"order": "the ground state's order (spins opposed in none of the Ti–Ti pairs at 2.79 Å, all at 3.80 Å, all at 3.92 Å and none at 3.95 Å)", "energy_meV_per_magnetic_atom": -7.6}, {"order": "spins opposed in none of the Ti–Ti pairs at 2.79 Å, none at 3.80 Å, all at 3.92 Å and none at 3.95 Å", "energy_meV_per_magnetic_atom": -3.6}, {"order": "spins opposed in none of the Ti–Ti pairs at 2.79 Å, all at 3.80 Å, none at 3.92 Å and none at 3.95 Å", "energy_meV_per_magnetic_atom": -2.3}, {"order": "parallel spins", "energy_meV_per_magnetic_atom": 0}]}, "structure": {"cell": {"a": 3.967, "c": 7.665}, "sites": [["Ti", "4i", 0, 0.5, 0.2463], ["Cu", "1a", 0, 0, 0], ["Zn", "1b", 0, 0, 0.5], ["Zn", "1c", 0.5, 0.5, 0], ["Zn", "1d", 0.5, 0.5, 0.5]], "relaxed_in": "r²SCAN", "starting_structure": "a calculated one from the Alexandria database"}, "ground_state": {"method": "r²SCAN", "program": "dft", "energy_above_hull_meV_per_atom": 20}, "notes_on_the_results": {"notes": ["By their coarse meshes of k-points, the list's energies can be several meV off.", "The crystal's relaxation moved far from the starting structure.", "The magnetic order is undecided, since the lowest states are too close to rank with confidence. One of them has a net moment of 3.4 μB per formula unit, and the values are for another. Spins are parallel out to 2.80 Å, and opposed in all of the Ti–Ti pairs at 3.78 Å and in all at 3.89 Å. The spins form alternating (001) layers, 3.9 Å apart.", "This is the lowest state found from 20 collinear starts. The list's distances and energies, per Ti, are from rougher runs with fewer k-points, on the structure relaxed from parallel spins. With the two compared states relaxed and with the full k-points, this state lies 2.6 meV per Ti below parallel spins. The list leaves out further states, from +12.8 up."]}}